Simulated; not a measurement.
{"material": "perovskite GdScO₃, as a (001) film at +1% biaxial strain", "wanted": "its permittivity, soft modes and gap, as a capacitor's dielectric", "series": ["perovskite AScO₃, as a (001) film at +1% biaxial strain: A changes", "perovskite GdScO₃, as a (001) film under biaxial strain: the strain changes"], "method": "Plane-wave PAW DFT in VASP 6.6.1 (a patched build, r10), at 0 K and without spin, in a neutral periodic cell, Gd₄Sc₄O₁₂. It has a cutoff of 600 eV, mostly the GW potentials, a correction for Pulay stress, and 16 k-points, moved a quarter of a step off Γ. The 4f shell of Gd is held in the core. The learned potential PET-MAD searched for distortions from 34 shaken starts, in 2 orientations, and PBEsol relaxed its lowest minimum. Each functional relaxed the atoms and the lattice itself, and went on downhill wherever a vibration at Γ was unstable, alone or with a strain, whose stiffness was taken from the learned potential. So only distortions with this cell's period were tried. The film is a bulk cell with no surfaces, which can stretch and shear out of its plane. Its strain is counted from the stress-free cell's lattice in the same functional, made cubic at its own volume, and is positive in tension. Force constants are by central differences: along all 57 directions in PBEsol, and along the soft and polar ones (9 in r²SCAN+rVV10 and 9 in the LDA) in the others, with PBEsol's between the rest. Optical permittivities and Born charges are by perturbation theory, which VASP doesn't have for meta-GGAs. So each permittivity that is labelled r²SCAN+rVV10 has that functional's structure and forces, but PBEsol's optical part and Born charges on that structure. For fields of 1 MV/cm, the atoms are relaxed at fixed strain under the field's forces on their zero-field Born charges, with the symmetry that the field leaves. Gaps are on a finer mesh through Γ. A hybrid's is for the r²SCAN+rVV10 structure, as PBEsol's gap there plus the hybrid's change from it on a coarse mesh. The dielectric-dependent hybrid is PBE0 with its share of exact exchange set to 1 over PBEsol's mean optical permittivity there.", "definitions": "Permittivities are relative and at fixed strain, for one domain with classical ions at 0 K, and have no part from moving walls, hopping defects or carriers. a, b and c are the conventional axes of the ideal perovskite structure, as this cell deforms them. Where it shears them, values along a, b and c are along the three perpendicular directions that lie nearest to them. A mean is a third of the trace. A numerical range is for every force constant being 0.1 eV/Å² stiffer or softer, and a permittivity is given as over a value where a direction that carries a dipole is too flat to resolve. The permittivity between two fields is the change in electric displacement over the change in field, each applied to the relaxed cell. An axis's soft mode is the lowest transverse vibration that gives at least a tenth of the ions' permittivity along it, or else the one that gives most. Where several give about a tenth, a slight change in the forces can change which that is. Even with no strain, a film's plane can split equal vibrations, and so their share. A negative frequency is an imaginary one. A polar distortion is one that allows a polarisation which the ions on their ideal sites wouldn't, and may be only a dopant's off-centring. Shifts are from the nearest ideal sites, less the anions' mean shift. Their polarisation has no part from the electrons, and includes that of the atoms that move around a dopant or vacancy, which isn't ferroelectricity. Space groups hold within 0.012 Å, and coordinations are Hoppe's effective ones. A cell's framework is the bonds of the cations on Sc's sites, up to 1.3 times each one's mean length. The cell counts as its phase while it keeps most of the ideal framework's bonds, gains few others, and keeps roughly its shape, so it may be tilted, distorted, or rebuilt around a dopant.", "known_errors": ["Against measurements, where the first method is judged by marks that were set beforehand. In these checks alone, a cell with any polar distortion counts as having a 1/ε of 0, since none of the measured crystals is ferroelectric.", "1/ε of zirconates, hafnates, scandates and like perovskites at room temperature, in r²SCAN+rVV10, PBEsol and the LDA: 22 values are off by a mean 10%, 13% and 11%, or with signs −2.5%, −8% and −2.3% (mark 20%). That passes.", "1/ε between undoped oxides or their axes, in r²SCAN+rVV10, PBEsol and the LDA: 20 changes are off by 23%, 24% and 26% of their mean size (mark 50%); the sign is right in 20, 20 and 20 of 20 (mark 80%). That passes. Scored again afterwards, with each polar cell's own permittivity: 20 changes are off by 24%, 26% and 26% of their mean size; the sign is right in 20, 19 and 20 of 20.", "Anatase's soft mode under strain, with no measurement on strained rutile, in r²SCAN+rVV10, PBEsol and the LDA: 3 changes are off by 113%, 121% and 62% of their mean size (mark 50%); the sign is right in 3, 3 and 3 of 3 (mark 100%). That misses.", "The permittivity in a field has no check against measurements for such oxides.", "Undoped oxides' soft modes at room temperature, in r²SCAN+rVV10, PBEsol and the LDA: 11 values are off by a mean 17%, 27% and 15%, or with signs −14%, −27% and −9% (mark 15%). That misses.", "Lattice constants from rutile to RuO₂, IrO₂ and SnO₂, in r²SCAN+rVV10, PBEsol and the LDA: 6 changes are off by 10%, 17% and 16% of their mean size (mark 20%); the sign is right in 6, 6 and 6 of 6 (mark 100%). That passes.", "Undoped oxides' lattice constants at room temperature, in r²SCAN+rVV10, PBEsol and the LDA: 12 values are off by a mean 0.2%, 0.3% and 1.2%, or with signs −0.2%, −0.3% and −1.2% (mark 0.5%). That passes.", "Undoped oxides' optical permittivity, which for the first method is PBEsol's on its structure, in r²SCAN+rVV10, PBEsol and the LDA: 7 values are off by a mean 15%, 16% and 15%, or with signs 15%, 16% and 15% (mark 10%). That misses.", "Undoped oxides' gaps, mostly optical ones, in HSE06, the dielectric-dependent hybrid, r²SCAN+rVV10, PBEsol and the LDA: 18 values are off by a mean 8%, 6%, 29%, 42% and 40%, or with signs −2.6%, 3.0%, −29%, −42% and −40% (mark 10%); 11 changes are off by 38%, 20%, 38%, 48% and 43% of their mean size (mark 50%); the sign is right in 10, 11, 10, 9 and 10 of 11 (mark 80%). That passes.", "A ferroelectric cell's permittivity is that of one frozen domain. So a dopant or strain that makes it more polar can lower it here, and yet raise it at room temperature, by bringing the Curie point nearer. No such permittivity has a check against measurements.", "A finer k-mesh moved a soft mode's force constant by up to 0.1 eV/Å² in rutile, anatase and SrTiO₃, which is about 3% of a permittivity of 100, and 30% of one of 1,000. Equivalent axes can differ by as much. Four cases were repeated whole on finer meshes, which moved their gaps by under 1%.", "In the first 63 repeats in Quantum ESPRESSO, with other potentials, PBEsol's 1/ε differed by a median 3%. Soft crystals differed more: KTaO₃'s permittivity was about 330 here and 2,500 there, and BaO's 109 and 75.", "The learned potential slightly favours polar forms. Of the first 135 cells that were searched again from another seed, two ended lower, by 1 and 4 meV per formula unit. "], "static_permittivity_normal_to_the_film": {"r²SCAN+rVV10": 22.4, "PBEsol": 23.3, "LDA": 22.0}, "static_permittivity_along_a_b_c": {"r²SCAN+rVV10": [25.0, 28.9, 22.3], "PBEsol": [26.3, 30.3, 23.2], "LDA": [24.6, 27.6, 21.9]}, "mean_static_permittivity": {"r²SCAN+rVV10": 25.4, "PBEsol": 26.6, "LDA": 24.7}, "principal_static_permittivities": {"r²SCAN+rVV10": [21.5, 25.9, 28.9], "PBEsol": [22.4, 27.2, 30.3], "LDA": [21.1, 25.4, 27.6]}, "optical_permittivity_along_a_b_c": {"PBEsol on the r²SCAN+rVV10 structure": [4.92, 4.67, 4.93], "PBEsol": [4.92, 4.66, 4.93], "LDA": [4.94, 4.68, 4.94]}, "normal to the film": {"static_permittivity's_numerical_range": {"r²SCAN+rVV10": [22.1, 22.7], "PBEsol": [23.0, 23.6], "LDA": [21.8, 22.3]}, "permittivity_between_fields_of_±1_MV_per_cm": {"r²SCAN+rVV10": 22.5, "PBEsol": 23.3, "LDA": 22.0}, "polarisation_gained_in_each_field_uC_per_cm2": {"r²SCAN+rVV10": [1.9, 1.9], "PBEsol": [1.97, 1.97], "LDA": [1.86, 1.86]}, "energy_stored_in_each_field_J_per_cm3": {"r²SCAN+rVV10": [0.96, 0.96], "PBEsol": [0.98, 0.98], "LDA": [0.93, 0.93]}}, "soft_mode_along_a_b_c_per_cm": {"r²SCAN+rVV10": [170, 126, 170], "PBEsol": [166, 124, 166], "LDA": [172, 134, 172]}, "its_share_of_the_ions'_permittivity": {"r²SCAN+rVV10": [0.29, 0.58, 0.24], "PBEsol": [0.3, 0.56, 0.24], "LDA": [0.3, 0.55, 0.25]}, "the_cell's_lowest_and_highest_optical_vibration_per_cm": {"PBEsol": [80, 652]}, "gap_eV": {"r²SCAN+rVV10": 5.05, "PBEsol": 4.49, "LDA": 4.49, "HSE06": 6.33, "dielectric-dependent hybrid": 6.64}, "dielectric-dependent_hybrid's_share_of_exact_exchange": 0.207, "space_group": {"r²SCAN+rVV10": "P2_1/m", "PBEsol": "P2_1/m", "LDA": "P2_1/m"}, "a_b_c_A": {"r²SCAN+rVV10": [3.989, 3.989, 3.921], "PBEsol": [3.978, 3.978, 3.91], "LDA": [3.943, 3.943, 3.878]}, "angles_deg": {"r²SCAN+rVV10": [90.0, 92.9, 90.0], "PBEsol": [90.0, 93.0, 90.0], "LDA": [90.0, 93.0, 90.0]}, "volume_per_formula_unit_A3": {"r²SCAN+rVV10": 62.3, "PBEsol": 61.81, "LDA": 60.21}, "mean_polar_shift_of_Sc_along_a_b_c_A": {"r²SCAN+rVV10": [0.0, 0.0, 0.0], "PBEsol": [0.0, 0.0, 0.0], "LDA": [0.0, 0.0, 0.0]}, "mean_angle_at_the_anions_that_join_octahedra_deg": {"r²SCAN+rVV10": 141.1, "PBEsol": 141.0, "LDA": 141.1}, "as_a_film": {"normal_along_a_b_c": [0.03, 0.0, 1.0], "mean_stress_in_the_plane_GPa": {"r²SCAN+rVV10": 2.8, "PBEsol": 2.6, "LDA": 3.0}, "energy_over_the_stress-free_cell_meV_per_formula_unit": {"r²SCAN+rVV10": 10.6, "PBEsol": 9.8, "LDA": 11.4}}, "what_explains_them_in_r²SCAN+rVV10": {"by_element": {"Gd": {"mean_bond_A": 2.361, "shortest_bond_A": 2.25, "coordination": 5.9, "largest_shift_A": 0.37, "mean_PBEsol_born_charge_along_a_b_c_e": [4.05, 3.49, 4.04]}, "Sc": {"mean_bond_A": 2.102, "shortest_bond_A": 2.068, "coordination": 6.0, "largest_shift_A": 0.0, "mean_PBEsol_born_charge_along_a_b_c_e": [4.05, 3.93, 4.12]}, "O": {"largest_shift_A": 0.74, "mean_PBEsol_born_charge_along_a_b_c_e": [-2.7, -2.48, -2.72]}}, "framework's_bonds": {"ideal": 24, "lost": 0, "new": 0}, "valence_edge": {"over_the_mean_potential_at_the_oxygen_cores_eV": 121.51, "elements'_shares": {"O": 0.95}}, "conduction_edge": {"over_the_mean_potential_at_the_oxygen_cores_eV": 126.56, "elements'_shares": {"Sc": 0.8, "Gd": 0.12, "O": 0.08}}}, "changes": {"from": "perovskite GdScO₃, as a (001) film at 0% biaxial strain", "1000 over the static permittivity normal to the film": {"r²SCAN+rVV10": 1.8, "PBEsol": 1.9, "LDA": 2.1, "methods_agree_on_the_sign": "yes"}, "1000 over the mean static permittivity": {"r²SCAN+rVV10": -1.6, "PBEsol": -1.4, "LDA": -1.3, "methods_agree_on_the_sign": "yes"}, "the permittivity between fields of ±1 MV/cm normal to the film": {"r²SCAN+rVV10": -0.8, "PBEsol": -1.1, "LDA": -1.0, "methods_agree_on_the_sign": "yes"}, "the gap, in eV": {"r²SCAN+rVV10": 0.0, "PBEsol": 0.01, "LDA": 0.01, "HSE06": 0.0, "dielectric-dependent hybrid": 0.01, "methods_agree_on_the_sign": "too close to tell"}}, "r²SCAN+rVV10_structure": {"cell_A": [[3.788, 0.0, 3.916], [-4.189, 0.0, 3.916], [0.0, -7.977, 0.0]], "fractional_positions": {"Gd": "0.9785 0.9385 0.5000; 0.0215 0.0615 0.0000; 0.5171 0.4386 0.5000; 0.4829 0.5614 0.0000", "Sc": "0.0000 0.5000 0.7500; 0.0000 0.5000 0.2500; 0.5000 0.0000 0.7500; 0.5000 0.0000 0.2500", "O": "0.1234 0.5522 0.5000; 0.8766 0.4478 0.0000; 0.3071 0.3046 0.8144; 0.3763 0.0503 0.5000; 0.3071 0.3046 0.1856; 0.6237 0.9497 0.0000; 0.1923 0.8048 0.8160; 0.1923 0.8048 0.1840; 0.8077 0.1952 0.6840; 0.6929 0.6954 0.6856; 0.8077 0.1952 0.3160; 0.6929 0.6954 0.3144"}}, "run_times": ["a search with the learned potential PET-MAD, 2 runs (20 atoms): 101 to 117 s each on 16 vCPUs (AMD EPYC).", "PBEsol relaxation in VASP, 4 runs (20 atoms): 90 to 253 s each on 16 vCPUs (AMD EPYC, Intel Xeon).", "PBEsol forces on displaced atoms in VASP, 5 runs (20 atoms): 569 to 719 s each on 16 vCPUs (AMD EPYC, Intel Xeon).", "r²SCAN+rVV10 relaxation in VASP, 2 runs (20 atoms): 412 to 675 s each on 16 vCPUs (AMD EPYC).", "PBEsol permittivity and Born charges by perturbation theory in VASP, 3 runs (20 atoms): 618 to 1,264 s each on 16 vCPUs (AMD EPYC).", "r²SCAN+rVV10 forces on displaced atoms in VASP, 5 runs (20 atoms): 594 to 843 s each on 16 vCPUs (AMD EPYC, Intel Xeon).", "r²SCAN+rVV10 relaxation under constant forces in VASP (20 atoms): 695 s on 16 vCPUs (AMD EPYC).", "r²SCAN+rVV10 levels on a fine mesh in VASP (20 atoms): 394 s on 16 vCPUs (AMD EPYC).", "PBEsol relaxation under constant forces in VASP (20 atoms): 170 s on 16 vCPUs (AMD EPYC).", "PBEsol levels on a fine mesh in VASP, 3 runs (20 atoms): 118 to 260 s each on 16 vCPUs (AMD EPYC, Intel Xeon).", "LDA relaxation in VASP, 2 runs (20 atoms): 166 to 177 s each on 16 vCPUs (AMD EPYC).", "LDA forces on displaced atoms in VASP, 2 runs (20 atoms): 443 to 868 s each on 16 vCPUs (AMD EPYC).", "LDA permittivity and Born charges by perturbation theory in VASP (20 atoms): 432 s on 16 vCPUs (AMD EPYC).", "LDA relaxation under constant forces in VASP (20 atoms): 127 s on 16 vCPUs (AMD EPYC).", "LDA levels on a fine mesh in VASP (20 atoms): 153 s on 16 vCPUs (AMD EPYC).", "HSE06 single point in VASP, 2 runs (20 atoms): 501 to 520 s each on 32 vCPUs (AMD EPYC).", "dielectric-dependent hybrid single point in VASP (20 atoms): 315 s on 32 vCPUs (AMD EPYC)."]}